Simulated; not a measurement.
{"step": "CH3N* → CH3* + N*", "face": "C54-TiSi₂(111)", "about": "Part of a network of reactions for the thermal atomic layer deposition of TiSi2 on itself. The slab was cut from the crystal at rev-vdW-DF2's lattice (a = 4.805, b = 8.267, c = 8.541 Å), and is 6.9 Å thick, with its lowest 42% of atoms held and Si outermost. In rev-vdW-DF2 it had the lowest surface energy of 26 endings of 9 low-index faces that aren't polar, each in its smallest cell, at chemical potentials midway between those of the film's equilibria with its two neighbouring solids. In rev-vdW-DF2's tests of this slab with Cl, CO and an adatom, a finer k-mesh than the energies' moved an energy of adsorption by up to 0.01 eV (1.1%), a wider cell (where the site was the same) by 0.006 eV (0.5%), and more held layers by 0.04 eV (3.5%), where the percentages are of those energies' mean size. The film is taken to be this form of the crystal, though it may grow in another, or be amorphous.", "method": "Plane-wave PAW DFT in our DFT code. rev-vdW-DF2 made the structures and vibrations, from starts that learned potentials proposed, and r²SCAN+rVV10, optB88-vdW and RPBE are single points on those structures. optB88-vdW is close kin to rev-vdW-DF2, so their agreement shows little, and RPBE has no dispersion, so it binds large fragments too weakly. A star marks what is adsorbed. Each fragment is alone in its cell on a clean face, where a film that grows is crowded and rough. Energies are electronic, with no zero-point energy unless they say so. The slab is Ti24Si48, with its lowest 30 atoms held, in a cell of 1.36 nm² by 22.5 Å, with a dipole correction. Its k-mesh is 2×2 shifted for structures and 3×3 for energies, which are extrapolated from a Gaussian smearing of 0.2 eV. Each energy had a search for lower electronic states. rev-vdW-DF2's also tested for a magnet, and the other methods have spin only where it found one. Wavenumbers are with the slab held still, so by the reduced mass the stretch of a bond to one of its atoms is too low, by up to about half where that atom is much the lighter. Reactants and products are each at their lowest found, and apart, from runs that aren't among those timed here. Atoms count as bonded within 1.22 times the sum of their covalent radii plus 0.1 Å, and hollows of different stacking aren't told apart.", "search": "The learned potential PET-MAD began 18 scans and 40 guesses with the bonds half made, and refined the lowest, which it also tried at 24 other places. Another learned potential climbed from 32 copies of the lowest tops. DFT tried 2 of the lowest paths, and a lower one may exist. Moves between sites and conformers are taken to be faster than the step. One calculator jumped between all these structures, which is the likely cause of any warning on its trajectory's energy.", "known_errors": ["Against 15 barriers of small molecules on Ru, Rh, Ir and NiAl, derived from measurements (three are those of functionals that match molecular beams, one of them RPBE), the mean absolute error was 0.41 eV (46% of the mean size) in rev-vdW-DF2, 0.50 (55%) in r²SCAN+rVV10, 0.35 (39%) in optB88-vdW and 0.16 (18%) in RPBE. On average rev-vdW-DF2 put the 7 from the gas 0.56 eV (77%) too low, the 5 splittings on the surface 0.29 eV (31%) too low and the 3 recombinations 0.28 eV (22%) too high. In rev-vdW-DF2, 29 differences between them of over 0.2 eV (0.87 on average) were 58% off, and 86% had the right sign. So rev-vdW-DF2 missed our pass mark (0.2 eV and 25%, with differences under 50% off and 85% right in sign). RPBE met it. Trends between faces are barely tested. No measured case had a halogen, a precursor or a large ligand, or was on Mo or a silicide.", "A random 162 steps were searched again on PET-MAD alone, about three times as hard and from another seed. In rev-vdW-DF2 its top was over 0.1 eV lower (about 14% of a typical barrier) in 24, and that much higher in 11. Only 10 of the lower ones were converged saddles that lead to the products, and those were at most 0.5 eV lower.", "As a test of the program alone, VASP made r²SCAN+rVV10 single points on the same structures for 1099 steps of smaller fragments without spin. Its barriers differed from our DFT code's by a mean 0.004 eV (0.6% of their mean size), and by at most 0.03."], "outcome": "The top is a saddle that was converged on DFT's forces, with a negative curvature along its mode. DFT relaxations from its two sides gave the structures before and after it. Those could stop at 0.05 eV/Å, so either may be a shelf and no true minimum.", "top_above_the_reactants_eV": {"rev-vdW-DF2": 1.53, "r²SCAN+rVV10": 1.64, "optB88-vdW": 1.53, "RPBE": 1.56, "range": "0.11 eV, 7% of their mean size (0.11 eV without RPBE)"}, "reaction_energy_eV": {"rev-vdW-DF2": -0.39, "r²SCAN+rVV10": -0.46, "optB88-vdW": -0.4, "RPBE": -0.34, "range": "0.12 eV, 30% of their mean size (0.07 eV without RPBE)", "signs": "agree"}, "rates": {"about": "By transition-state theory, at kT/h over the highest in free energy of the top and the two sides, with no tunnelling, diffusion or count of equivalent paths. Where two fragments meet, a constant is per site, and is to be multiplied by both coverages. The adsorbate's atoms vibrate harmonically on a rigid slab, with imaginary modes and those under 50 cm⁻¹ raised to that, which understates the entropy of what is loosely bound.", "°C": [200, 300, 400], "forward": {"rev-vdW-DF2_zero_point_change_to_the_top_eV": -0.12, "rev-vdW-DF2_prefactor_over_the_top_at_300_°C_per_s": "3.0e+13", "log10_rate_constant_per_s": {"rev-vdW-DF2": [-1.7, 1.0, 3.0], "r²SCAN+rVV10": [-2.8, 0.1, 2.2], "optB88-vdW": [-1.7, 1.1, 3.0], "RPBE": [-2.0, 0.8, 2.8], "range": [1.1, 1.0, 0.8], "range_without_RPBE": [1.1, 1.0, 0.8]}}, "backward": {"rev-vdW-DF2_zero_point_change_to_the_top_eV": -0.02, "rev-vdW-DF2_prefactor_over_the_top_at_300_°C_per_s": "2.2e+13", "log10_rate_constant_per_s": {"rev-vdW-DF2": [-7.0, -3.4, -0.9], "r²SCAN+rVV10": [-8.8, -4.9, -2.1], "optB88-vdW": [-7.1, -3.5, -0.9], "RPBE": [-6.7, -3.2, -0.7], "range": [2.1, 1.7, 1.4], "range_without_RPBE": [1.8, 1.5, 1.2]}}}, "in_rev-vdW-DF2": {"apart": {"CH3N*": "N to 2 Si and 1 Ti", "CH3*": "C to 1 Si", "N*": "N to 2 Si and 2 Ti"}, "along_the_path": {"before": {"eV_against_the_top_on_the_structures_mesh": -1.18, "parting_C1–N5_Å": 1.49, "bonded": "N to 2 Si and 1 Ti"}, "top": {"eV_against_the_top_on_the_structures_mesh": 0.0, "parting_C1–N5_Å": 2.02, "bonded": "C to 1 Si; N to 2 Si and 2 Ti"}, "after": {"eV_against_the_top_on_the_structures_mesh": -2.18, "parting_C1–N5_Å": 2.96, "bonded": "C to 1 Si; N to 2 Si and 2 Ti"}}, "at_the_top": {"bonds_to_the_slab_Å": {"C1–Si(s)": [2.38], "N5–Si(s)": [1.79, 1.82], "N5–Ti(s)": [2.14, 2.23]}, "own_bonds_Å": {"C1–H2": 1.09, "C1–H3": 1.09, "C1–H4": 1.1}, "bader_charge_e": -1.8, "bader_charges_e": {"C1": -0.1, "H2": 0.06, "H3": 0.05, "H4": 0.05, "N5": -1.86}, "work_function_eV": {"clean": 4.68, "with_it": 4.39}, "d_band_centre_of_the_bonded_atoms_when_clean_eV": 1.08, "largest_move_of_a_slab_atom_Å": 0.39, "wavenumbers_cm-1": "545i 81 102 233 261 382 673 705 776 1103 1356 1392 2963 3085 3119", "structure_Å": "C1 0.00 0.00 1.98; H2 0.98 0.46 2.11; H3 0.00 -1.08 2.14; H4 -0.81 0.49 2.53; N5 -0.24 -0.38 0.01; Si(s) -0.64 1.39 0.16; Ti(s) 0.95 0.26 -1.76; Ti(s) -2.10 -0.51 -1.03; Si(s) -0.04 -2.01 -0.70"}}, "notes_on_the_results": {"doubts": ["The minimum just after the top lies 0.26 eV below the products apart, so the way back from there is that much higher."]}, "run_times": ["a search for a fragment's poses with the learned potential PET-MAD (77 atoms): 136 s on 16 vCPUs (AMD EPYC).", "a search for a step's saddles with the learned potential PET-MAD (77 atoms): 1,433 s on 16 vCPUs (AMD EPYC).", "rev-vdW-DF2 search for a saddle and its ends in our DFT code, with the learned potential PET-MAD choosing the steps (77 atoms): 513 s on 16 vCPUs (AMD EPYC).", "rev-vdW-DF2 relaxation of a slab in our DFT code (72 atoms): 25 s on 16 vCPUs (AMD EPYC).", "rev-vdW-DF2 single point on a slab in our DFT code, with a search for lower electronic states, 3 runs (72 to 77 atoms): 15 to 259 s each on 16 vCPUs (AMD EPYC).", "r²SCAN+rVV10 single point on a slab in our DFT code, with a search for lower electronic states, 2 runs (72 to 77 atoms): 68 to 175 s each on 16 vCPUs (AMD EPYC).", "optB88-vdW single point on a slab in our DFT code, with a search for lower electronic states, 2 runs (72 to 77 atoms): 23 to 35 s each on 16 vCPUs (AMD EPYC).", "RPBE single point on a slab in our DFT code, with a search for lower electronic states, 2 runs (72 to 77 atoms): 31 to 43 s each on 16 vCPUs (AMD EPYC).", "searches for saddles and their ends with a learned potential, and not DFT (77 atoms): 33 s on one shared H100.", "rev-vdW-DF2 force constants of an adsorbate by finite differences in our DFT code (77 atoms): 407 s on 16 vCPUs (AMD EPYC)."]}